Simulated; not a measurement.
{"property": "adsorption energy", "adsorbate": "OH", "adsorbate_name": "hydroxyl radical", "adsorbate_formula": "HO", "surface": "bare Pd(111)", "series": ["Adsorption of OHx on bare Pd(111), changing the number of H", "Adsorption of the radicals CH3, NH2, OH and F on bare Pd(111), changing the element", "Adsorption of OH on the close-packed faces of bare metals, changing the metal"], "definition": "The energy of the slab with one adsorbate, less those of the relaxed clean slab and the free adsorbate, so that a negative one means binding. It has no zero-point, thermal or spin–orbit term.", "method": "Plane-wave PAW DFT, with a dipole correction and Gaussian smearing of 0.2 eV, extrapolated to none. r²SCAN+rVV10 relaxed the slabs at a cutoff of 570 eV with a shifted 2×2 mesh, and their energies are single points with a shifted 3×3 mesh. rev-vdW-DF2, vdW-DF2 and RPBE each relaxed the lowest structure and its references again, with no search of its own (so a looser form may be lower in it) and with the slab scaled to its own lattice, at 510 eV (570 for vdW-DF2). The free adsorbate is in a box, at Γ with 0.01 eV of smearing. The DFT code's cutoffs are the middle of a smooth edge, and its single points have its search for lower electronic states. The slab's runs have no spin, though r²SCAN+rVV10 would lower the clean one's free energy at this smearing by 0.43 eV by making it magnetic, which is probably an artefact.", "slab": "The slab was cut from the bulk crystal, with 4 atomic layers. The lowest 2 are held at the bulk's places. Its cell has 64 Pd, and one adsorbate on one side, which is 0.95 per nm².", "search": "The learned potential PET-MAD with D3 and another learned potential proposed poses from 208 starts and 24 further moves. DFT took a few steps in 7 trials, and went on to relax 4. The search was for the whole molecule, and didn't look for its reactions, whose products may lie much lower. Starts were put in contact, so a barrier may lie between the gas and a structure here.", "known_errors": "Against 21 measured energies of atoms, CH₃, CO and NO on late transition metals, most at a higher coverage than ours, r²SCAN+rVV10 failed our check. It missed them by 0.55 eV on average (23% of their mean), always binding too strongly, and changes between like cases by 0.14 eV (38%). The other methods' errors in the energies were 20% in rev-vdW-DF2, 8% in vdW-DF2 and 8% in RPBE. For CO and NO alone r²SCAN+rVV10's error was 51%, and it put CO on another site on 4 of 5 metals where it is measured on top. Against the RPA on its own structures, on Cu, Ru, Mo and TiN, r²SCAN+rVV10 bound molecules more strongly by 0.42 eV on average (44%, in 38 cases), and atoms and radicals by 0.45 eV (12%, in 17). rev-vdW-DF2 did so by 21% and 13%. In 70 random cases, two searches that were at least as thorough as this one differed by over 0.05 eV in five (by up to 1.2 eV, or about 50%), and in a sixth only one of them found a minimum with the molecule whole. So a lower structure is missed in a few per cent or more. In 25 cases, 1.3 to 2 times the area moved the energy by 0.02 eV on average (1%), and 0.19 at most. On ten metallic faces two more held layers moved CO's and O's energies by 0.06 eV on average (2%), and by 0.13 at most.", "adsorption_energy_eV": {"r²SCAN+rVV10": -2.64, "rev-vdW-DF2": -2.64, "vdW-DF2": -2.36, "RPBE": -2.03}, "agreement": "The 4 functionals agree on the sign. They span 0.61 eV, or 23% of r²SCAN+rVV10's value.", "in_r²SCAN+rVV10": {"geometry": {"about": "A bond here is a distance within 0.4 Å of the sum of two covalent radii, or 0.3 Å with H.", "binding": "Its O is bonded to 3 Pd of the surface, in a hollow with no atom of the next layer beneath it.", "bonds_to_the_surface": {"adsorbate O to surface Pd": {"ang": [2.14, 2.14, 2.14], "bond_index_ICOBI": [0.22, 0.22, 0.22]}}, "height_of_its_lowest_O_over_the_outermost_Pd_ang": 1.32, "its_most_changed_bonds_free_and_adsorbed_ang": {"O–H": [[0.973, 0.963]]}, "largest_move_in_the_slab_but_for_H_ang": {"Pd": 0.1}, "shortest_distance_to_its_periodic_images_ang": 11.0}, "parts_of_the_energy_eV": {"straining_the_slab": 0.16, "straining_the_adsorbate": 0.01, "joining_the_two_in_those_shapes": -2.81}, "rVV10's_term_within_the_whole_eV": -0.16, "bader_charges_e": {"net_on_the_adsorbate's_atoms": -0.48, "at_its_closest_bonds_before_and_after": {"adsorbate O": [-0.56, -1.08], "surface Pd": [-0.03, 0.15]}}, "dipole_of_the_free_adsorbate_debye": 1.64, "work_function_clean_and_covered_eV": [5.33, 4.95], "d_band_centre_of_the_clean_site_from_the_fermi_level_eV": {"Pd": -1.82}, "moments_muB": {"free_adsorbate": 1.0, "clean_slab": 0.0, "slab_with_the_adsorbate": 0.0, "of_which_on_the_adsorbate_by_hirshfeld": 0.0}, "vibrations": {"about": "Harmonic and unscaled. The slab is fixed. Modes against the surface are rough, and those under 100 cm⁻¹ aren't listed.", "free_per_cm": [3716], "adsorbed_per_cm": [3786, 472, 465, 352, 198, 197], "change_of_zero_point_energy_on_adsorption_eV": 0.11}, "other_relaxed_structures": [{"binding": "Its O is bonded to 2 Pd of the surface.", "closest_bonds": ["adsorbate O to surface Pd, 2.09 Å", "adsorbate O to surface Pd, 2.09 Å"], "energy_from_the_same_zero_eV": -2.59}], "structure": {"about": "In Å, from the slab's nearest atom, with z along the outward normal.", "cell_ang": [[11.004, 0.0, 0.0], [-5.502, 9.529, 0.0], [0.0, 0.0, 24.0]], "adsorbate": ["O 1.46 -0.84 1.32", "H 1.45 -0.84 2.28"], "nearest_atoms_of_the_slab": ["Pd 0.00 0.00 0.00", "Pd 2.93 0.01 0.01", "Pd 1.46 -2.54 0.01", "Pd 4.23 -2.44 -0.01", "Pd 1.47 2.36 -0.02", "Pd -1.31 -2.45 -0.02", "Pd 2.83 -1.63 -2.26", "Pd 1.46 0.75 -2.26", "Pd 0.08 -1.64 -2.26", "Pd -2.70 -0.05 0.01"]}}, "as_the_other_functionals_relaxed_it": {"rev-vdW-DF2": {"lattice_longer_by_percent": 0.6, "bond_from_its_O_to_Pd_ang": 2.16}, "vdW-DF2": {"lattice_longer_by_percent": 5.1, "bond_from_its_O_to_Pd_ang": 2.21}, "RPBE": {"lattice_longer_by_percent": 2.3, "bond_from_its_O_to_Pd_ang": 2.19}}, "orbital_levels_from_the_vacuum_eV": {"about": "An empty level within 1.2 eV of the vacuum is left out.", "r²SCAN+rVV10": {"free_adsorbate": {"highest_filled": -7.69, "lowest_empty": -5.34}}}, "runs_below": "They are those on the slab with its adsorbate, and any that ran out of memory. The references' had like inputs, and are left out with their warnings. The first steps were stopped after six on purpose, which the DFT code can call a failure.", "run_times": ["relaxations with a learned potential, and not DFT (66 atoms): 12 s on one shared H100.", "search for poses with the learned potential PET-MAD-S 1.6.0 and D3 (66 atoms): 302 s on 16 vCPUs (Intel Xeon).", "r²SCAN+rVV10 first steps from several poses in the DFT code, 2 runs (66 atoms): 402 to 663 s each on 8 vCPUs (AMD EPYC).", "r²SCAN+rVV10 relaxation, 2 runs (66 atoms): 181 to 201 s each on 8 vCPUs (AMD EPYC).", "r²SCAN+rVV10 forces at displaced structures, for vibrations, in the DFT code (66 atoms): 583 s on 8 vCPUs (AMD EPYC).", "r²SCAN+rVV10 single point, 2 runs (66 atoms): 248 to 604 s each on 8 vCPUs (AMD EPYC).", "rev-vdW-DF2 relaxation (66 atoms): 176 s on 8 vCPUs (Intel Xeon).", "rev-vdW-DF2 single point (66 atoms): 71 s on 8 vCPUs (AMD EPYC).", "vdW-DF2 relaxation (66 atoms): 115 s on 8 vCPUs (AMD EPYC).", "vdW-DF2 single point (66 atoms): 87 s on 8 vCPUs (AMD EPYC).", "RPBE relaxation (66 atoms): 156 s on 8 vCPUs (Intel Xeon).", "RPBE single point (66 atoms): 92 s on 8 vCPUs (Intel Xeon)."]}